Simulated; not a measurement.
{"formula": "PuPd", "space_group": "Pnma", "property": "a calculation that gave no result", "of": {"calculation": "the Boltzmann equation for a magnet"}, "method": {"name": "An attempt at harmonic phonons and their coupling to each spin's electrons by linear response in PBEsol, without spin–orbit coupling, and then at the Boltzmann equation", "program": "dft"}, "notes": ["The remaining notes are on the crystal's structure and ground state.", "A real form can lie above another if it is made at high pressure or temperature. DFT can also misrank two forms, as r²SCAN puts rutile above anatase, and hcp Co above bcc.", "A partly filled 5f shell has several states in r²SCAN, and a calculation can end in one that is up to 0.1 eV per atom above the lowest, with another gap and another ranking of the magnetic orders. In our tests, r²SCAN's volumes for metals with moments on plutonium ran from 6% too small to 10% too large.", "The ground state's moments on plutonium are the spins alone, without the orbital moments that spin–orbit coupling brings. The real moments on plutonium, and their order, may be quite different, and in many such metals they vanish.", "DFT can miss strong correlation in the 5f bands of plutonium, so the real states at the Fermi level may be quite different.", "r²SCAN can give a metal moments that are too large, or that the real one lacks, and can choose the wrong order."], "caution": "The crystal's structure or ground state is in some doubt; see the notes after the results.", "structure": {"cell": {"a": 7.253, "b": 4.487, "c": 5.749}, "sites": [["Pu", "4c", 0.1797, 0.25, 0.1447], ["Pd", "4c", 0.044, 0.25, 0.6486]], "relaxed_in": "r²SCAN", "starting_structure": "a measured one from the Crystallography Open Database"}, "ground_state": {"method": "r²SCAN", "program": "dft", "energy_above_hull_meV_per_atom": 12, "magnetic_order": "ferromagnetic", "kind_of_order_is_decided_in_this_method": false}, "notes_on_the_results": {"notes": ["No value is given. The calculation needed more memory than a run is given here. For the linear response, the crystal was first relaxed again in PBEsol, where its volume is 7.2% smaller and its cell's proportions change by 4%. The moments within its atoms' spheres are 2% below the ground state's, and its net moment is 5.60 μB per formula unit, against the ground state's 5.56. PBEsol treats the f electrons of Pu as ordinary band electrons, which is wrong where they are nearly localised.", "The remaining notes are on the crystal's structure and ground state.", "The crystal lies 12 meV per atom above another structure of this formula, one built by analogy with a form of SmPd, in space group Cmcm.", "The magnetic order is undecided, since the lowest states are too close to rank with confidence."]}, "run_times": {"this_calculation": ["PBEsol single point, 2 runs (8 atoms, spin-polarised): 35 s (48 k-points) and 96 s (480 k-points) on 4 vCPUs (Intel Xeon).", "PBEsol relaxation (8 atoms, 200 k-points, spin-polarised, 9 steps): 62 s on 16 vCPUs (AMD EPYC).", "PBEsol DFPT electron–phonon coupling with its ground state and Boltzmann resistivity, out of memory (8 atoms, 216 k-points, 8-point q-mesh, spin-polarised): 19 min on 60 vCPUs (Intel Xeon).", "Together these used 20 vCPU-hours."]}}